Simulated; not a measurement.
{"step": "Ti(NH)I3* → TiNI3* + H*", "face": "TiN(100)", "about": "Part of a network of reactions for the thermal atomic layer deposition of TiN on itself. The slab was cut from the crystal at rev-vdW-DF2's lattice (a = 4.230 Å), and is 6.4 Å thick, with its lowest 50% of atoms held and N and Ti outermost. In rev-vdW-DF2 it had the lowest surface energy of 6 endings with the film's own formula, of 6 low-index faces that aren't polar, each in its smallest cell. In rev-vdW-DF2's tests of this slab with Cl, CO and an adatom, a finer k-mesh than the energies' moved an energy of adsorption by up to 0.03 eV (1.4%), a wider cell (where the site was the same) by 0.010 eV (0.5%), and more held layers by 0.12 eV (6.2%), where the percentages are of those energies' mean size. Its low work function can bring the program's warning of density in the vacuum, but 7.5 Å more vacuum moved the energies of NH₃, NH₂ and Br by under 0.001 eV (0.1% of their binding). Vibrations are taken on a rigid slab, so by the reduced mass the stretch of a bond to one of its N, other than H's, can be a quarter or more too low.", "method": "Plane-wave PAW DFT in our DFT code. rev-vdW-DF2 made the structures and vibrations, from starts that learned potentials proposed, and r²SCAN+rVV10, optB88-vdW and RPBE are single points on those structures. optB88-vdW is close kin to rev-vdW-DF2, so their agreement shows little, and RPBE has no dispersion, so it binds large fragments too weakly. A star marks what is adsorbed. Each fragment is alone in its cell on a clean face, where a film that grows is crowded and rough. Energies are electronic, with no zero-point energy unless they say so. The slab is Ti48N48, with its lowest 48 atoms held, in a cell of 1.07 nm² by 22.5 Å, with a dipole correction. Its k-mesh is 2×2 shifted for structures and 3×3 for energies, which are extrapolated from a Gaussian smearing of 0.2 eV. Each energy had a search for lower electronic states. rev-vdW-DF2's also tested for a magnet, and the other methods have spin only where it found one. Wavenumbers are with the slab held still, so by the reduced mass the stretch of a bond to one of its atoms is too low, by up to about half where that atom is much the lighter. Reactants and products are each at their lowest found, and apart, from runs that aren't among those timed here. Atoms count as bonded within 1.22 times the sum of their covalent radii plus 0.1 Å, and hollows of different stacking aren't told apart.", "search": "The learned potential PET-MAD began 18 scans and 40 guesses with the bonds half made, and refined the lowest, which it also tried at 24 other places. Another learned potential climbed from 32 copies of the lowest tops. DFT tried 2 of the lowest paths, and a lower one may exist. Moves between sites and conformers are taken to be faster than the step. One calculator jumped between all these structures, which is the likely cause of any warning on its trajectory's energy.", "known_errors": ["Against 15 barriers of small molecules on Ru, Rh, Ir and NiAl, derived from measurements (three are those of functionals that match molecular beams, one of them RPBE), the mean absolute error was 0.41 eV (46% of the mean size) in rev-vdW-DF2, 0.50 (55%) in r²SCAN+rVV10, 0.35 (39%) in optB88-vdW and 0.16 (18%) in RPBE. On average rev-vdW-DF2 put the 7 from the gas 0.56 eV (77%) too low, the 5 splittings on the surface 0.29 eV (31%) too low and the 3 recombinations 0.28 eV (22%) too high. In rev-vdW-DF2, 29 differences between them of over 0.2 eV (0.87 on average) were 58% off, and 86% had the right sign. So rev-vdW-DF2 missed our pass mark (0.2 eV and 25%, with differences under 50% off and 85% right in sign). RPBE met it. Trends between faces are barely tested. No measured case had a halogen, a precursor or a large ligand, or was on Mo or a silicide.", "In all 26 whole reactions that were checked against tabulated enthalpies (of metal halides, carbonyls and RuO₄), all four methods put the way from the gaseous precursor to the film too far uphill, by a mean 1.6 to 1.9 eV a molecule (47% to 57% of the mean size). Their spread doesn't show this error, and how it's shared among the steps is unknown.", "A random 162 steps were searched again on PET-MAD alone, about three times as hard and from another seed. In rev-vdW-DF2 its top was over 0.1 eV lower (about 14% of a typical barrier) in 24, and that much higher in 11. Only 10 of the lower ones were converged saddles that lead to the products, and those were at most 0.5 eV lower.", "As a test of the program alone, VASP made r²SCAN+rVV10 single points on the same structures for 1099 steps of smaller fragments without spin. Its barriers differed from our DFT code's by a mean 0.004 eV (0.6% of their mean size), and by at most 0.03."], "outcome": "The top is a saddle that was converged on DFT's forces, with a negative curvature along its mode. DFT relaxations from its two sides gave the structures before and after it. Those could stop at 0.05 eV/Å, so either may be a shelf and no true minimum.", "top_above_the_reactants_eV": {"rev-vdW-DF2": 1.54, "r²SCAN+rVV10": 1.58, "optB88-vdW": 1.61, "RPBE": 1.63, "range": "0.09 eV, 6% of their mean size (0.07 eV without RPBE)"}, "reaction_energy_eV": {"rev-vdW-DF2": 1.0, "r²SCAN+rVV10": 0.85, "optB88-vdW": 0.89, "RPBE": 0.93, "range": "0.15 eV, 16% of their mean size (0.15 eV without RPBE)", "signs": "agree"}, "rates": {"about": "By transition-state theory, at kT/h over the highest in free energy of the top and the two sides, with no tunnelling, diffusion or count of equivalent paths. Where two fragments meet, a constant is per site, and is to be multiplied by both coverages. The adsorbate's atoms vibrate harmonically on a rigid slab, with imaginary modes and those under 50 cm⁻¹ raised to that, which understates the entropy of what is loosely bound.", "°C": [200, 300, 400], "forward": {"rev-vdW-DF2_zero_point_change_to_the_top_eV": -0.11, "rev-vdW-DF2_prefactor_over_the_top_at_300_°C_per_s": "4.1e+12", "log10_rate_constant_per_s": {"rev-vdW-DF2": [-2.6, 0.0, 1.9], "r²SCAN+rVV10": [-3.1, -0.3, 1.6], "optB88-vdW": [-3.4, -0.6, 1.4], "RPBE": [-3.6, -0.7, 1.3], "range": [1.0, 0.7, 0.6], "range_without_RPBE": [0.8, 0.6, 0.5]}}, "backward": {"rev-vdW-DF2_zero_point_change_to_the_top_eV": -0.01, "rev-vdW-DF2_prefactor_over_the_top_at_300_°C_per_s": "5.7e+12", "log10_rate_constant_per_s": {"rev-vdW-DF2": [7.0, 8.0, 8.7], "r²SCAN+rVV10": [5.0, 6.3, 7.3], "optB88-vdW": [5.1, 6.5, 7.4], "RPBE": [5.3, 6.6, 7.6], "range": [2.0, 1.7, 1.4], "range_without_RPBE": [2.0, 1.7, 1.4]}}}, "in_rev-vdW-DF2": {"apart": {"Ti(NH)I3*": "Ti to 1 N and 4 Ti; I to 1 Ti (×3); N to 1 Ti", "TiNI3*": "Ti to 1 N and 4 Ti; I to 1 Ti (×3); N to 1 Ti", "H*": "H to 1 Ti"}, "along_the_path": {"before": {"eV_against_the_top_on_the_structures_mesh": -1.52, "parting_N5–H6_Å": 1.02, "bonded": "Ti to 1 N and 4 Ti; I to 1 Ti (×3); N to 1 Ti"}, "top": {"eV_against_the_top_on_the_structures_mesh": 0.0, "parting_N5–H6_Å": 1.38, "bonded": "Ti to 1 N and 4 Ti; I to 1 Ti (×3); N to 1 Ti; H to 1 N and 1 Ti"}, "after": {"eV_against_the_top_on_the_structures_mesh": -0.37, "parting_N5–H6_Å": 2.22, "bonded": "Ti to 1 N and 4 Ti; I to 1 Ti (×3); N to 1 Ti; H to 1 N"}}, "at_the_top": {"bonds_to_the_slab_Å": {"Ti1–N(s)": [1.99], "Ti1–Ti(s)": [2.85, 3.05, 3.14, 3.23], "I2–Ti(s)": [2.93], "I3–Ti(s)": [2.89], "I4–Ti(s)": [2.92], "N5–Ti(s)": [1.94], "H6–N(s)": [1.3], "H6–Ti(s)": [2.0]}, "own_bonds_Å": {"Ti1–I2": 2.8, "Ti1–I3": 3.0, "Ti1–I4": 2.76, "Ti1–N5": 1.78}, "bader_charge_e": -0.83, "bader_charges_e": {"Ti1": 1.65, "I2": -0.53, "I3": -0.59, "I4": -0.54, "N5": -1.23, "H6": 0.41}, "work_function_eV": {"clean": 3.17, "with_it": 4.69}, "d_band_centre_of_the_bonded_atoms_when_clean_eV": 0.79, "largest_move_of_a_slab_atom_Å": 0.27, "wavenumbers_cm-1": "1460i 34 44 58 70 76 85 88 98 111 198 247 298 338 537 751 957 1397", "structure_Å": "Ti1 0.00 0.00 2.09; I2 -0.20 2.69 2.83; I3 2.88 0.43 2.82; I4 0.48 -2.61 2.85; N5 -1.77 -0.05 1.92; H6 -2.13 1.05 1.16; Ti(s) -0.11 2.16 -0.06; Ti(s) -1.90 -0.61 0.06; Ti(s) 0.70 -2.20 -0.04; Ti(s) 2.41 0.38 -0.03; N(s) 0.26 -0.04 0.11; N(s) -2.27 1.67 0.02"}}, "run_times": ["a search for a fragment's poses with the learned potential PET-MAD (102 atoms): 435 s on 16 vCPUs (AMD EPYC).", "a search for a step's saddles with the learned potential PET-MAD (102 atoms): 779 s on 16 vCPUs (AMD EPYC).", "rev-vdW-DF2 search for a saddle and its ends in our DFT code, with the learned potential PET-MAD choosing the steps (102 atoms): 639 s on 16 vCPUs (AMD EPYC).", "rev-vdW-DF2 relaxation of a slab in our DFT code (96 atoms): 72 s on 16 vCPUs (Intel Xeon).", "rev-vdW-DF2 single point on a slab in our DFT code, with a search for lower electronic states, 3 runs (96 to 102 atoms): 50 to 546 s each on 16 vCPUs (AMD EPYC, Intel Xeon).", "r²SCAN+rVV10 single point on a slab in our DFT code, with a search for lower electronic states, 2 runs (96 to 102 atoms): 131 to 182 s each on 16 vCPUs (AMD EPYC, Intel Xeon).", "optB88-vdW single point on a slab in our DFT code, with a search for lower electronic states, 2 runs (96 to 102 atoms): 79 to 105 s each on 16 vCPUs (Intel Xeon).", "RPBE single point on a slab in our DFT code, with a search for lower electronic states, 2 runs (96 to 102 atoms): 47 to 117 s each on 16 vCPUs (Intel Xeon).", "searches for saddles and their ends with a learned potential, and not DFT (102 atoms): 15 s on one shared H100.", "rev-vdW-DF2 force constants of an adsorbate by finite differences in our DFT code (102 atoms): 621 s on 16 vCPUs (Intel Xeon)."]}